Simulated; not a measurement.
{"series": "Tl on Ga in InGaZnO₄", "what_changes": "the dopant's concentration, and with it the shape of its ordered array", "about": "These values are gathered from the members' own records, and the series may have further members that aren't given here. A pair of members is compared in the methods that have both. The methods disagree on it if two put it in opposite orders, each by more than any stated margin, and it's otherwise too close to tell if one is within that margin. Signs are counted likewise. A percentage is null where the mean size is within the margin. Agreement between methods doesn't show that they're right.", "quantities": [{"quantity": "free electrons for each dopant, with holes negative", "methods_and_checks": ["Plane-wave PAW calculations in VASP 6.6.1 (our patched build) of ordered supercells with the undoped lattice, on r²SCAN's structures (with rVV10 in a layered host), with no spin–orbit coupling. Our own script unfolds their bands onto the host's."], "members": [{"member": "6.25% of the Ga sites (7.7×10²⁰ cm⁻³)", "r²SCAN": 0.0, "TASK": 0.0, "LAK": 0.0}, {"member": "11.1% of the Ga sites (1.4×10²¹ cm⁻³)", "HSE06": 0.0, "r²SCAN": 0.0, "TASK": 0.0, "LAK": 0.0}, {"member": "25% of the Ga sites (3.1×10²¹ cm⁻³)", "HSE06": 0.0, "r²SCAN": 0.0, "TASK": 0.0, "LAK": 0.0}], "agreement": {"margin": 0.15, "all methods": {"on_each_member's_sign": {"agree": 0, "disagree": 0, "too_close_to_tell": 3}, "on_each_pair's_order": {"agree": 0, "disagree": 0, "too_close_to_tell": 3}}, "TASK against r²SCAN": {"on_each_member's_sign": {"agree": 0, "disagree": 0, "too_close_to_tell": 3}, "on_each_pair's_order": {"agree": 0, "disagree": 0, "too_close_to_tell": 3}, "mean_difference": 0.0, "mean_absolute_difference_as_percent_of_the_mean_size": null, "mean_absolute_difference_in_changes_between_members_as_percent_of_their_mean_size": null}, "LAK against r²SCAN": {"on_each_member's_sign": {"agree": 0, "disagree": 0, "too_close_to_tell": 3}, "on_each_pair's_order": {"agree": 0, "disagree": 0, "too_close_to_tell": 3}, "mean_difference": 0.0, "mean_absolute_difference_as_percent_of_the_mean_size": null, "mean_absolute_difference_in_changes_between_members_as_percent_of_their_mean_size": null}, "HSE06 against r²SCAN": {"on_each_member's_sign": {"agree": 0, "disagree": 0, "too_close_to_tell": 2}, "on_each_pair's_order": {"agree": 0, "disagree": 0, "too_close_to_tell": 1}, "mean_difference": 0.0, "mean_absolute_difference_as_percent_of_the_mean_size": null, "mean_absolute_difference_in_changes_between_members_as_percent_of_their_mean_size": null}}}, {"quantity": "the gap between the cell's own filled and empty bands, at the undoped lattice, in eV", "methods_and_checks": ["Plane-wave PAW calculations in VASP 6.6.1 (our patched build) of ordered supercells with the undoped lattice, on r²SCAN's structures (with rVV10 in a layered host), with no spin–orbit coupling. Our own script unfolds their bands onto the host's. It's over the k-points that were run, and counts the dopant's own bands. It's negative where they overlap, and isn't given where the carriers are clearly free or a band is partly filled. "], "members": [{"member": "6.25% of the Ga sites (7.7×10²⁰ cm⁻³)", "r²SCAN": 1.629, "TASK": 2.457, "LAK": 1.85}, {"member": "11.1% of the Ga sites (1.4×10²¹ cm⁻³)", "HSE06": 2.794, "r²SCAN": 1.556, "TASK": 2.349, "LAK": 1.774}, {"member": "25% of the Ga sites (3.1×10²¹ cm⁻³)", "HSE06": 2.629, "r²SCAN": 1.391, "TASK": 2.118, "LAK": 1.604}], "agreement": {"margin": 0.01, "all methods": {"on_each_member's_sign": {"agree": 3, "disagree": 0}, "on_each_pair's_order": {"agree": 3, "disagree": 0}}, "TASK against r²SCAN": {"on_each_member's_sign": {"agree": 3, "disagree": 0}, "on_each_pair's_order": {"agree": 3, "disagree": 0}, "mean_difference": 0.783, "mean_absolute_difference_as_percent_of_the_mean_size": 51.3, "mean_absolute_difference_in_changes_between_members_as_percent_of_their_mean_size": 42.4}, "LAK against r²SCAN": {"on_each_member's_sign": {"agree": 3, "disagree": 0}, "on_each_pair's_order": {"agree": 3, "disagree": 0}, "mean_difference": 0.217, "mean_absolute_difference_as_percent_of_the_mean_size": 14.2, "mean_absolute_difference_in_changes_between_members_as_percent_of_their_mean_size": 3.4}, "HSE06 against r²SCAN": {"on_each_member's_sign": {"agree": 2, "disagree": 0}, "on_each_pair's_order": {"agree": 1, "disagree": 0}, "mean_difference": 1.24, "mean_absolute_difference_as_percent_of_the_mean_size": 84.0, "mean_absolute_difference_in_changes_between_members_as_percent_of_their_mean_size": 0.0}}}, {"quantity": "the change in the gap between the host's band edges, at the undoped lattice, in eV", "methods_and_checks": ["Plane-wave PAW calculations in VASP 6.6.1 (our patched build) of ordered supercells with the undoped lattice, on r²SCAN's structures (with rVV10 in a layered host), with no spin–orbit coupling. Our own script unfolds their bands onto the host's. None of these functionals has the carriers' dynamical screening, which narrows a real doped crystal's gap, and only the hybrid has part of their exchange. The gap's narrowing by carriers missed our check: for Si in β-Ga₂O₃ and Zn in GaAs, HSE06 gave only about 12% of that inferred from measurements, and the meta-GGAs about 5%. For 11 isovalent dopants in tetrahedral hosts and In₂O₃, HSE06's change of gap, with the lattice free, always had the measured sign, and a median error of 0.02 eV, or 18% (15 to 34% in the meta-GGAs). It missed our check on the differences between one host's dopants. The array's shape matters. For 147 dopants in two shapes of cell, scaled to one concentration, r²SCAN's change of gap differed by a median of 0.012 eV (28% of it), and for one in ten by over 0.04 eV, or more than its own size. The edges are the host's own, at 0.33 of the way from Γ to Z and at Γ, and each is the mean of any states that the dopant splits, at one k-point of the cell. Its own states, a split-off one or another valley may lie further into the gap."], "members": [{"member": "6.25% of the Ga sites (7.7×10²⁰ cm⁻³)", "r²SCAN": -0.117, "TASK": -0.215, "LAK": -0.128}, {"member": "11.1% of the Ga sites (1.4×10²¹ cm⁻³)", "HSE06": -0.199, "r²SCAN": -0.191, "TASK": -0.321, "LAK": -0.206}, {"member": "25% of the Ga sites (3.1×10²¹ cm⁻³)", "HSE06": -0.366, "r²SCAN": -0.356, "TASK": -0.55, "LAK": -0.376}], "agreement": {"margin": 0.01, "all methods": {"on_each_member's_sign": {"agree": 3, "disagree": 0}, "on_each_pair's_order": {"agree": 3, "disagree": 0}}, "TASK against r²SCAN": {"on_each_member's_sign": {"agree": 3, "disagree": 0}, "on_each_pair's_order": {"agree": 3, "disagree": 0}, "mean_difference": -0.141, "mean_absolute_difference_as_percent_of_the_mean_size": 63.6, "mean_absolute_difference_in_changes_between_members_as_percent_of_their_mean_size": 40.2}, "LAK against r²SCAN": {"on_each_member's_sign": {"agree": 3, "disagree": 0}, "on_each_pair's_order": {"agree": 3, "disagree": 0}, "mean_difference": -0.0153, "mean_absolute_difference_as_percent_of_the_mean_size": 6.9, "mean_absolute_difference_in_changes_between_members_as_percent_of_their_mean_size": 3.8}, "HSE06 against r²SCAN": {"on_each_member's_sign": {"agree": 2, "disagree": 0}, "on_each_pair's_order": {"agree": 1, "disagree": 0}, "mean_difference": -0.009, "mean_absolute_difference_as_percent_of_the_mean_size": 3.3, "mean_absolute_difference_in_changes_between_members_as_percent_of_their_mean_size": 1.2}}}, {"quantity": "the change in the gap once the lattice is free, in eV", "methods_and_checks": ["Plane-wave PAW calculations in VASP 6.6.1 (our patched build) of ordered supercells with the undoped lattice, on r²SCAN's structures (with rVV10 in a layered host), with no spin–orbit coupling. Our own script unfolds their bands onto the host's. None of these functionals has the carriers' dynamical screening, which narrows a real doped crystal's gap, and only the hybrid has part of their exchange. The gap's narrowing by carriers missed our check: for Si in β-Ga₂O₃ and Zn in GaAs, HSE06 gave only about 12% of that inferred from measurements, and the meta-GGAs about 5%. For 11 isovalent dopants in tetrahedral hosts and In₂O₃, HSE06's change of gap, with the lattice free, always had the measured sign, and a median error of 0.02 eV, or 18% (15 to 34% in the meta-GGAs). It missed our check on the differences between one host's dopants. The array's shape matters. For 147 dopants in two shapes of cell, scaled to one concentration, r²SCAN's change of gap differed by a median of 0.012 eV (28% of it), and for one in ten by over 0.04 eV, or more than its own size. The edges are the host's own, at 0.33 of the way from Γ to Z and at Γ, and each is the mean of any states that the dopant splits, at one k-point of the cell. Its own states, a split-off one or another valley may lie further into the gap. To that is added the undoped host's change of gap, in r²SCAN, under the strain that would free the doped cell."], "members": [{"member": "6.25% of the Ga sites (7.7×10²⁰ cm⁻³)", "r²SCAN": -0.15, "TASK": -0.247, "LAK": -0.161}, {"member": "11.1% of the Ga sites (1.4×10²¹ cm⁻³)", "HSE06": -0.257, "r²SCAN": -0.25, "TASK": -0.38, "LAK": -0.265}, {"member": "25% of the Ga sites (3.1×10²¹ cm⁻³)", "HSE06": -0.499, "r²SCAN": -0.489, "TASK": -0.683, "LAK": -0.509}], "agreement": {"margin": 0.01, "all methods": {"on_each_member's_sign": {"agree": 3, "disagree": 0}, "on_each_pair's_order": {"agree": 3, "disagree": 0}}, "TASK against r²SCAN": {"on_each_member's_sign": {"agree": 3, "disagree": 0}, "on_each_pair's_order": {"agree": 3, "disagree": 0}, "mean_difference": -0.14, "mean_absolute_difference_as_percent_of_the_mean_size": 47.4, "mean_absolute_difference_in_changes_between_members_as_percent_of_their_mean_size": 28.6}, "LAK against r²SCAN": {"on_each_member's_sign": {"agree": 3, "disagree": 0}, "on_each_pair's_order": {"agree": 3, "disagree": 0}, "mean_difference": -0.0153, "mean_absolute_difference_as_percent_of_the_mean_size": 5.2, "mean_absolute_difference_in_changes_between_members_as_percent_of_their_mean_size": 2.7}, "HSE06 against r²SCAN": {"on_each_member's_sign": {"agree": 2, "disagree": 0}, "on_each_pair's_order": {"agree": 1, "disagree": 0}, "mean_difference": -0.0085, "mean_absolute_difference_as_percent_of_the_mean_size": 2.3, "mean_absolute_difference_in_changes_between_members_as_percent_of_their_mean_size": 1.3}}}, {"quantity": "the lattice's mean linear strain over the dopants' density, in Å³", "methods_and_checks": ["r²SCAN in VASP 6.6.1 (our patched build): the stress of an ordered supercell, relaxed at the undoped lattice, over the host's stiffness. Against measured lattices, for 17 dopants in Si, Ge, diamond, GaAs, GaSb and two oxides, the median error in the strain over the dopants' density was 0.25 Å³, or 9%, with every sign right, which passed our check. In those oxides, Nb's in SrTiO₃ was 1% too large, and Sn's in In₂O₃ 37% too small. It has no layered host."], "members": [{"member": "6.25% of the Ga sites (7.7×10²⁰ cm⁻³)", "r²SCAN": 4.12}, {"member": "11.1% of the Ga sites (1.4×10²¹ cm⁻³)", "r²SCAN": 4.19}, {"member": "25% of the Ga sites (3.1×10²¹ cm⁻³)", "r²SCAN": 4.31}]}]}